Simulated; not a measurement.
{"material": "amorphous SiO₂/largely crystalline HfO₂ with an oxide layer of 75% Po and 25% Ra", "family": "dipole layers between amorphous silica and largely crystalline hafnia", "design": {"dopant": "Ra", "codopant": "Po", "share": 75}, "added_cations_1e14_per_cm2": {"Po": 5.44, "Ra": 1.81}, "method": "Learned potentials made this structure. NEP89 quenched the two films, and PET-MAD relaxed them, and then, with every mass set to 25 u, melted the middle of the stack at 5000 K, held it at 3200 K for 4.5 ps, cooled it to 1400 K in 9 ps and then to 100 K, and relaxed it. r²SCAN at 500 eV (PAW, Γ point, dipole correction) then relaxed it for up to 12 steps, towards 0.12 eV/Å. Atoms tagged 0 stayed where the potentials put them, and those tagged 2 moved as one body. The undoped stacks' and crystalline oxides' values were calculated beforehand in the DFT code, with the same PAW files. A threshold shift is the vacuum step of a blank, which is the same stack with a layer of HfO₂, less this stack's.", "check_against_measurements": "This method missed its check: for six elements, differences between mean shifts were 0.32 V off, where 0.25 was allowed and predicting no change gives 0.44. That supports a large change's direction, and not its size. The other quantities are unchecked. No measured shift was compared for Po. No measured shift was compared for Ra.", "limits": "There is no silicon channel, gate metal or fixed charge, and the layer was put at the interface by hand. The potentials have no explicit long-range electrostatics. PET-MAD's energies favour large dipoles more than r²SCAN's do, so it probably exaggerates differences between layers. The slab's free faces can set its gap. The melt's height is fixed by an assumed volume for each oxide, which the added thickness mostly repeats.", "note": "This is one small glass. Its step scatters from glass to glass by 0.6 to 1.2 V, depending on the layer, so only the mean of many is a prediction. A state's shares are as the DFT code divides it among the atoms, and another division would give other shares.", "zero_of_the_shifts": "The blank only adds HfO₂ to HfO₂, which should shift nothing, yet its vacuum step lies 0.26 ± 0.05 V from that of the stack with no layer, for an unknown cause. So the zero of these shifts is unsure by about that much, and those from the blank were mostly more negative than the measured ones.", "threshold_shift_of_all_cells_V": {"mean": -1.266, "standard_error": 0.074, "cells": 126, "mean_from_the_stack_with_no_layer": -0.997}, "r2SCAN": {"vacuum_step_hafnia_less_silica_eV": -0.335, "slab_gap_eV": 2.989, "highest_filled_state_shares": {"Si": 0.0, "O": 0.95, "Hf": 0.05, "Po": 0.0, "Ra": 0.0}, "lowest_empty_state_shares": {"Si": 0.03, "O": 0.51, "Hf": 0.02, "Po": 0.43, "Ra": 0.01}, "threshold_shift_V": -1.518, "largest_force_left_eV_per_angstrom": 1.519, "dopants": {"Po": {"effective_coordination_number": 3.87, "oxygen_bond_angstrom": 2.101, "share_of_its_oxygens_on_Si": 0.36, "share_of_its_oxygens_on_Hf": 0.59}, "Ra": {"effective_coordination_number": 7.78, "oxygen_bond_angstrom": 2.859, "share_of_its_oxygens_on_Si": 0.07, "share_of_its_oxygens_on_Hf": 0.87}}, "Si_O_Si_bridges": 41, "oxygens_on_one_Si": 14, "O_O_bonds": 0}, "structure_from_the_learned_potentials": {"cell_angstrom": [10.5, 10.5, 30.0], "elements": "Si Si Si O O O O O Si O O O O O O O O O Si O Si O O O Si O O O O O Si O Si O O Si Si O Si Si Si O O O Si O O O Si O O Si O Si Si O O O O O O O O Si O O O Si Si O Si Si Hf O O Hf Hf O Hf O O O O O O Hf O Hf O Hf Hf O O Hf Hf O O O O Hf O O Hf O O O O Hf Hf Hf O Hf O O O O O Hf O O O O O Hf O Hf Hf O Hf O O O Hf O Hf O O O O O Hf O O O O O Po O O O O O O O Ra O O O Po Po Ra Po O Po Po O", "tags": "1010001100100101101101001010101101011000111101100110110100011001010110001221222122211212222212121222111211211122111121211121212211112222212111211111111111111111111111", "positions_angstrom": [[0.682, 8.767, 15.06], [5.356, 6.507, 6.064], [5.477, 1.808, 9.481], [4.18, 5.397, 5.903], [1.628, 4.806, 5.831], [1.114, 8.47, 7.998], [5.223, 3.052, 10.573], [5.0, 4.206, 13.04], [8.049, 5.33, 6.276], [6.78, 2.412, 8.728], [3.212, 9.55, 11.285], [6.089, 2.103, 6.212], [2.906, 4.525, 8.127], [1.188, 0.067, 12.553], [0.042, 10.028, 6.199], [9.691, 1.776, 13.197], [6.032, 5.801, 11.302], [6.75, 5.894, 5.47], [2.817, 5.603, 9.343], [6.476, 8.681, 12.014], [1.043, 8.726, 6.406], [5.421, 7.959, 9.987], [2.514, 9.02, 5.846], [9.442, 9.755, 8.532], [0.416, 1.728, 9.7], [4.476, 9.098, 7.75], [2.016, 5.849, 13.169], [7.927, 3.803, 6.784], [5.149, 0.22, 12.972], [8.487, 1.21, 6.981], [9.365, 4.03, 10.824], [1.868, 1.199, 10.195], [0.017, 8.71, 9.156], [10.082, 4.811, 12.007], [3.513, 2.834, 6.19], [1.835, 10.356, 11.103], [8.851, 1.481, 11.846], [0.571, 7.324, 5.745], [4.574, 1.642, 6.563], [4.758, 7.742, 8.584], [4.742, 3.758, 14.637], [9.755, 0.986, 10.582], [5.74, 0.466, 10.384], [5.25, 10.229, 15.602], [0.358, 5.767, 6.184], [0.217, 3.289, 10.11], [0.797, 9.251, 10.438], [5.62, 6.753, 7.646], [9.351, 6.058, 8.71], [1.457, 5.789, 10.158], [8.733, 4.947, 9.69], [4.083, 9.208, 6.169], [3.622, 4.962, 10.722], [5.586, 7.394, 11.483], [9.804, 0.37, 7.403], [9.669, 7.398, 9.542], [4.896, 7.964, 5.445], [0.142, 5.61, 7.805], [4.504, 1.344, 8.168], [7.657, 0.451, 12.168], [3.149, 4.066, 14.878], [0.369, 1.413, 8.108], [4.37, 0.25, 5.745], [5.057, 4.45, 11.432], [9.456, 5.36, 5.449], [4.286, 7.289, 12.463], [3.315, 7.041, 8.75], [4.676, 0.701, 14.447], [6.191, 10.316, 11.819], [8.207, 6.273, 7.596], [3.06, 4.377, 6.504], [7.349, 2.369, 7.192], [4.165, 3.82, 17.924], [9.915, 5.248, 24.499], [6.418, 8.055, 24.554], [9.87, 7.491, 19.424], [1.168, 9.206, 24.123], [9.917, 10.498, 24.5], [8.166, 3.956, 24.128], [3.064, 0.846, 14.625], [1.167, 7.736, 22.733], [1.165, 5.212, 22.541], [2.916, 5.249, 24.495], [7.501, 9.258, 16.913], [4.788, 1.986, 18.645], [2.917, 1.373, 23.025], [8.836, 6.398, 18.096], [8.169, 9.205, 24.128], [6.414, 2.806, 24.555], [6.416, 1.369, 23.03], [1.166, 3.956, 24.123], [8.164, 2.485, 22.741], [1.894, 2.813, 12.684], [2.918, 6.622, 23.025], [0.582, 2.988, 17.507], [4.675, 10.462, 22.542], [2.645, 8.539, 17.148], [2.918, 8.059, 24.55], [4.672, 5.213, 22.543], [4.667, 3.956, 24.125], [3.51, 5.752, 17.359], [3.2, 4.332, 19.723], [1.216, 0.322, 20.281], [8.167, 7.735, 22.739], [5.699, 4.743, 18.943], [6.494, 6.33, 20.989], [8.166, 5.209, 22.545], [2.677, 7.911, 19.074], [9.494, 5.927, 16.213], [1.25, 1.474, 13.914], [4.669, 7.737, 22.737], [9.914, 1.37, 23.028], [3.182, 9.976, 19.267], [0.916, 8.889, 19.837], [10.013, 6.216, 20.883], [0.318, 3.729, 19.354], [8.166, 10.46, 22.545], [1.52, 4.529, 11.838], [6.416, 5.246, 24.502], [8.099, 7.212, 15.42], [6.169, 10.122, 19.138], [6.47, 1.379, 20.961], [1.165, 10.462, 22.541], [8.034, 0.135, 20.312], [9.92, 8.058, 24.551], [4.731, 5.772, 20.417], [4.67, 9.206, 24.126], [1.164, 2.485, 22.734], [1.391, 5.106, 20.345], [0.982, 10.215, 15.778], [8.534, 8.813, 19.912], [9.891, 1.018, 20.845], [6.418, 6.62, 23.029], [4.667, 2.487, 22.736], [9.916, 6.621, 23.027], [6.417, 10.496, 24.504], [2.918, 10.499, 24.494], [0.851, 4.9, 16.497], [2.915, 2.808, 24.549], [8.189, 0.744, 15.584], [4.704, 0.716, 20.119], [2.852, 1.331, 20.925], [9.917, 2.808, 24.552], [2.517, 2.873, 17.254], [4.564, 7.423, 19.305], [9.066, 3.82, 16.972], [8.726, 2.978, 15.023], [8.324, 1.21, 18.628], [9.199, 4.885, 14.541], [8.282, 2.94, 11.34], [0.156, 2.354, 15.493], [9.859, 9.119, 14.178], [1.188, 6.494, 18.879], [2.812, 6.605, 20.933], [6.199, 6.965, 17.378], [0.373, 7.45, 15.958], [5.43, 4.328, 15.997], [2.036, 8.409, 14.187], [7.887, 9.206, 14.838], [2.42, 5.871, 15.648], [8.048, 4.067, 20.053], [6.81, 0.677, 17.294], [5.242, 2.211, 14.641], [2.63, 0.103, 17.072], [2.315, 7.77, 12.251], [1.025, 0.957, 18.304]]}, "structure_after_r2SCAN": {"cell_angstrom": [10.5, 10.5, 30.0], "elements": "Si Si Si O O O O O Si O O O O O O O O O Si O Si O O O Si O O O O O Si O Si O O Si Si O Si Si Si O O O Si O O O Si O O Si O Si Si O O O O O O O O Si O O O Si Si O Si Si Hf O O Hf Hf O Hf O O O O O O Hf O Hf O Hf Hf O O Hf Hf O O O O Hf O O Hf O O O O Hf Hf Hf O Hf O O O O O Hf O O O O O Hf O Hf Hf O Hf O O O Hf O Hf O O O O O Hf O O O O O Po O O O O O O O Ra O O O Po Po Ra Po O Po Po O", "tags": "1010001100100101101101001010101101011000111101100110110100011001010110001221222122211212222212121222111211211122111121211121212211112222212111211111111111111111111111", "positions_angstrom": [[1.254, 8.726, 15.199], [5.356, 6.507, 6.064], [5.487, 1.775, 9.461], [4.18, 5.397, 5.903], [1.628, 4.806, 5.831], [1.114, 8.47, 7.998], [5.154, 3.076, 10.394], [5.242, 4.093, 12.768], [8.049, 5.33, 6.276], [6.78, 2.412, 8.728], [3.321, 9.464, 11.1], [6.089, 2.103, 6.212], [2.906, 4.525, 8.127], [1.464, 0.021, 12.531], [0.042, 10.028, 6.199], [9.831, 1.736, 13.232], [6.148, 5.816, 11.108], [6.75, 5.894, 5.47], [2.819, 5.61, 9.342], [6.674, 8.655, 11.914], [1.043, 8.726, 6.406], [5.46, 8.015, 9.949], [2.514, 9.02, 5.846], [9.442, 9.755, 8.532], [0.473, 1.72, 9.706], [4.476, 9.098, 7.75], [2.152, 5.896, 13.251], [7.927, 3.803, 6.784], [5.325, 0.026, 13.1], [8.487, 1.21, 6.981], [9.435, 4.034, 10.826], [1.932, 1.155, 10.137], [0.017, 8.71, 9.156], [10.114, 4.877, 11.988], [3.513, 2.834, 6.19], [1.946, 10.291, 11.02], [8.966, 1.49, 11.895], [0.571, 7.324, 5.745], [4.574, 1.642, 6.563], [4.758, 7.742, 8.584], [5.366, 3.782, 14.384], [9.842, 0.974, 10.615], [5.795, 0.504, 10.456], [5.137, 10.411, 15.834], [0.358, 5.767, 6.184], [0.276, 3.282, 10.118], [0.822, 9.218, 10.442], [5.62, 6.753, 7.646], [9.351, 6.058, 8.71], [1.481, 5.804, 10.191], [8.774, 4.916, 9.676], [4.083, 9.208, 6.169], [3.692, 5.046, 10.682], [5.741, 7.398, 11.4], [9.804, 0.37, 7.403], [9.662, 7.398, 9.539], [4.896, 7.964, 5.445], [0.142, 5.61, 7.805], [4.504, 1.344, 8.168], [7.771, 0.453, 12.195], [3.809, 4.0, 14.857], [0.369, 1.413, 8.108], [4.37, 0.25, 5.745], [5.157, 4.475, 11.234], [9.456, 5.36, 5.449], [4.5, 7.284, 12.456], [3.315, 7.041, 8.75], [4.882, 0.803, 14.477], [6.323, 10.293, 11.848], [8.207, 6.273, 7.596], [3.06, 4.377, 6.504], [7.349, 2.369, 7.192], [4.396, 3.513, 18.447], [10.477, 5.246, 24.537], [6.981, 8.053, 24.592], [10.428, 7.468, 19.406], [1.731, 9.204, 24.161], [10.479, 10.496, 24.538], [8.728, 3.954, 24.166], [3.295, 1.133, 14.534], [1.729, 7.735, 22.771], [1.728, 5.21, 22.579], [3.478, 5.247, 24.532], [7.707, 9.021, 16.852], [5.212, 1.677, 18.699], [3.479, 1.371, 23.062], [9.42, 6.372, 18.067], [8.731, 9.204, 24.165], [6.976, 2.804, 24.593], [6.978, 1.368, 23.068], [1.728, 3.955, 24.16], [8.727, 2.483, 22.779], [1.908, 2.891, 12.693], [3.48, 6.621, 23.062], [1.026, 2.804, 17.593], [5.237, 10.46, 22.58], [3.315, 8.442, 17.197], [3.48, 8.057, 24.588], [5.234, 5.211, 22.581], [5.229, 3.954, 24.163], [4.15, 5.292, 17.35], [3.643, 4.16, 20.058], [1.761, 0.256, 20.336], [8.73, 7.734, 22.776], [6.127, 4.483, 19.061], [7.053, 6.317, 21.005], [8.728, 5.207, 22.582], [3.262, 7.856, 19.13], [10.096, 5.855, 16.24], [1.429, 1.462, 13.888], [5.232, 7.735, 22.774], [10.477, 1.368, 23.065], [3.751, 9.85, 19.405], [1.457, 8.836, 19.832], [10.568, 6.218, 20.892], [0.893, 3.728, 19.367], [8.728, 10.458, 22.583], [1.553, 4.634, 11.916], [6.978, 5.245, 24.54], [8.783, 7.134, 15.38], [6.718, 9.958, 19.3], [7.027, 1.358, 20.987], [1.727, 10.46, 22.578], [8.628, 0.12, 20.38], [10.482, 8.056, 24.588], [5.329, 5.734, 20.457], [5.233, 9.204, 24.163], [1.727, 2.483, 22.771], [1.859, 5.128, 20.426], [1.554, 10.122, 15.97], [9.178, 8.826, 19.967], [10.445, 1.028, 20.882], [6.98, 6.618, 23.066], [5.23, 2.485, 22.773], [10.478, 6.619, 23.064], [6.98, 10.494, 24.541], [3.48, 10.497, 24.531], [1.405, 4.732, 16.467], [3.477, 2.807, 24.586], [8.555, 0.577, 15.655], [5.261, 0.51, 20.313], [3.418, 1.279, 20.963], [10.479, 2.806, 24.59], [2.965, 2.698, 17.256], [5.122, 7.233, 19.175], [9.516, 3.753, 17.106], [9.032, 2.946, 15.215], [8.816, 1.083, 18.588], [9.752, 4.676, 14.621], [8.379, 2.935, 11.378], [0.463, 2.184, 15.581], [10.448, 9.116, 14.295], [1.777, 6.435, 18.869], [3.381, 6.591, 20.946], [6.65, 6.492, 17.143], [0.984, 7.359, 16.012], [6.438, 4.59, 15.228], [2.596, 8.479, 14.26], [8.438, 9.087, 14.861], [3.027, 5.647, 15.745], [8.642, 4.049, 20.121], [7.253, 0.435, 17.436], [5.756, 2.191, 14.502], [3.271, 0.012, 17.113], [2.549, 7.82, 12.347], [1.513, 0.929, 18.436]]}, "run_times": ["melt and quench of 2 cells with the learned potential PET-MAD, 64 runs (166 atoms): 2,063 to 6,003 s each on 4 vCPUs (AMD EPYC, Intel Xeon).", "r²SCAN relaxation, 128 runs (166 atoms): 557 to 3,109 s each on 16 vCPUs (AMD EPYC, Intel Xeon).", "HSE06 single point, 4 runs (166 atoms): 847 to 1,569 s each on 16 vCPUs (AMD EPYC, Intel Xeon)."]}